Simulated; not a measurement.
{"material": "amorphous SiO₂/largely crystalline HfO₂ with an oxide layer of 75% V and 25% Tc", "family": "dipole layers between amorphous silica and largely crystalline hafnia", "design": {"dopant": "Tc", "codopant": "V", "share": 75}, "added_cations_1e14_per_cm2": {"Tc": 1.81, "V": 5.44}, "method": "Learned potentials made this structure. NEP89 quenched the two films, and PET-MAD relaxed them, and then, with every mass set to 25 u, melted the middle of the stack at 5000 K, held it at 3200 K for 4.5 ps, cooled it to 1400 K in 9 ps and then to 100 K, and relaxed it. r²SCAN at 500 eV (PAW, Γ point, dipole correction) then relaxed it for up to 12 steps, towards 0.12 eV/Å. Atoms tagged 0 stayed where the potentials put them, and those tagged 2 moved as one body. The undoped stacks' and crystalline oxides' values were calculated beforehand in the DFT code, with the same PAW files. A threshold shift is the vacuum step of a blank, which is the same stack with a layer of HfO₂, less this stack's. In trials with Tc alone, no chain of bonds joined the silica to the hafnia in 8 of 11 cells. The shift of such a cell is that of two separate faces with the oxide between them, and not of a bonded gate stack.", "check_against_measurements": "This method missed its check: for six elements, differences between mean shifts were 0.32 V off, where 0.25 was allowed and predicting no change gives 0.44. That supports a large change's direction, and not its size. The other quantities are unchecked. No measured shift was compared for Tc. No measured shift was compared for V.", "limits": "There is no silicon channel, gate metal or fixed charge, and the layer was put at the interface by hand. The potentials have no explicit long-range electrostatics. PET-MAD's energies favour large dipoles more than r²SCAN's do, so it probably exaggerates differences between layers. The slab's free faces can set its gap. The melt's height is fixed by an assumed volume for each oxide, which the added thickness mostly repeats.", "note": "This is one small glass. Its step scatters from glass to glass by 0.6 to 1.2 V, depending on the layer, so only the mean of many is a prediction. A state's shares are as the DFT code divides it among the atoms, and another division would give other shares.", "zero_of_the_shifts": "The blank only adds HfO₂ to HfO₂, which should shift nothing, yet its vacuum step lies 0.26 ± 0.05 V from that of the stack with no layer, for an unknown cause. So the zero of these shifts is unsure by about that much, and those from the blank were mostly more negative than the measured ones. This layer's mean shift is negative from the blank and positive from the stack with no layer, so the calculation doesn't show which way it moves a threshold.", "r2SCAN": {"vacuum_step_hafnia_less_silica_eV": -1.957, "slab_gap_eV": 1.109, "highest_filled_state_shares": {"Si": 0.07, "O": 0.93, "Hf": 0.0, "Tc": 0.0, "V": 0.0}, "lowest_empty_state_shares": {"Si": 0.0, "O": 0.45, "Hf": 0.02, "Tc": 0.47, "V": 0.06}, "threshold_shift_V": 0.561, "largest_force_left_eV_per_angstrom": 0.085, "dopants": {"Tc": {"effective_coordination_number": 4.09, "oxygen_bond_angstrom": 1.746, "share_of_its_oxygens_on_Si": 0.0, "share_of_its_oxygens_on_Hf": 0.44}, "V": {"effective_coordination_number": 3.92, "oxygen_bond_angstrom": 1.736, "share_of_its_oxygens_on_Si": 0.0, "share_of_its_oxygens_on_Hf": 0.71}}, "Si_O_Si_bridges": 46, "oxygens_on_one_Si": 3, "O_O_bonds": 0}, "structure_from_the_learned_potentials": {"cell_angstrom": [10.5, 10.5, 31.0], "elements": "Si O O Si O O O O O O O O O O Si O O O O Si O Si O Si O O O Si O O Si O Si Si O O O O O Si O O Si Si Si Si Si O O O O O O Si Si O O O Si Si Si Si O O O O O O Si Si O O O O Hf O O Hf Hf O O Hf O O O O O Hf Hf O O Hf Hf O O Hf O O O O O Hf O O O Hf Hf Hf O O Hf O O O Hf O O O O O O O O Hf O Hf Hf Hf Hf O O O O O O O O Hf Hf Hf Hf O O O O O O O O O O O O Tc O O O V O O V O V O O V O O O V Tc V O O", "tags": "100111110011010010000000101011011001100100010100000110010011110011111001221221222221111112221121211121212221121212221122112211212111221212221111111111111111111111111111111111", "positions_angstrom": [[6.264, 5.82, 9.805], [6.033, 1.217, 6.509], [3.886, 8.082, 8.825], [2.662, 4.355, 12.957], [1.281, 1.132, 12.13], [10.437, 6.666, 11.882], [10.235, 0.529, 9.973], [6.76, 4.506, 10.56], [4.447, 2.524, 8.236], [1.002, 2.716, 5.473], [3.276, 2.884, 12.648], [7.402, 2.128, 11.328], [8.086, 0.843, 8.195], [1.412, 7.815, 9.917], [3.244, 1.565, 8.766], [6.092, 9.52, 8.041], [1.255, 4.422, 12.155], [9.304, 9.105, 8.244], [6.905, 5.936, 6.238], [1.547, 9.244, 6.076], [5.449, 5.414, 8.488], [9.769, 4.477, 8.705], [0.288, 3.91, 7.605], [2.596, 6.413, 6.199], [6.46, 10.464, 12.615], [10.462, 9.365, 5.797], [7.92, 10.099, 10.454], [6.982, 0.121, 7.212], [2.318, 4.408, 14.541], [3.668, 5.581, 12.478], [2.14, 1.703, 6.087], [9.098, 4.265, 11.821], [3.626, 7.174, 12.972], [4.805, 9.402, 9.012], [7.857, 9.764, 6.143], [8.822, 3.348, 9.403], [2.293, 7.8, 12.342], [8.753, 5.523, 8.015], [1.642, 5.239, 5.601], [2.841, 1.526, 11.878], [5.622, 3.816, 6.337], [9.032, 7.354, 6.18], [8.516, 5.862, 6.451], [7.702, 0.569, 11.75], [4.952, 2.414, 6.685], [0.006, 0.298, 11.598], [9.152, 8.893, 6.609], [4.192, 6.049, 6.18], [2.104, 0.169, 5.535], [2.278, 7.878, 5.494], [9.487, 4.816, 5.59], [2.915, 1.875, 10.292], [0.22, 9.225, 11.802], [5.515, 5.344, 6.852], [2.284, 7.912, 8.577], [5.214, 9.695, 10.51], [2.138, 6.531, 7.754], [2.01, 1.713, 7.723], [8.933, 10.381, 9.214], [0.958, 7.857, 11.471], [10.466, 5.101, 11.486], [8.031, 3.518, 10.82], [3.814, 0.082, 8.603], [1.738, 9.137, 7.68], [0.152, 5.122, 9.873], [9.171, 0.674, 12.456], [6.42, 7.248, 10.281], [3.814, 0.314, 12.351], [5.055, 9.78, 12.087], [0.465, 4.179, 6.015], [3.65, 2.209, 5.738], [4.795, 8.284, 12.674], [7.239, 10.12, 25.461], [1.991, 3.109, 25.478], [4.835, 6.503, 20.156], [1.991, 10.113, 25.466], [4.435, 6.606, 25.527], [4.288, 7.078, 16.311], [5.864, 3.109, 23.987], [9.679, 3.113, 25.524], [7.239, 3.116, 25.454], [0.618, 10.114, 23.995], [9.68, 6.616, 25.518], [6.892, 1.46, 19.476], [8.69, 2.942, 21.398], [8.973, 4.879, 19.822], [0.871, 3.198, 21.878], [2.39, 8.43, 21.368], [7.623, 4.749, 21.363], [1.991, 6.616, 25.477], [4.435, 3.104, 25.522], [0.621, 3.115, 24.004], [2.19, 4.934, 21.428], [8.775, 10.008, 21.951], [10.004, 4.864, 23.709], [7.421, 8.325, 21.464], [2.027, 8.361, 23.515], [9.499, 0.805, 19.985], [6.289, 10.1, 21.821], [3.245, 7.784, 19.52], [7.276, 8.363, 23.51], [1.867, 8.043, 18.084], [10.002, 8.365, 23.703], [4.253, 2.014, 19.867], [2.03, 4.866, 23.522], [8.534, 8.364, 25.092], [3.283, 1.356, 25.1], [7.545, 1.19, 21.406], [3.427, 6.633, 21.688], [7.277, 4.871, 23.506], [2.431, 1.421, 21.336], [4.434, 10.106, 25.525], [0.923, 4.882, 19.866], [9.68, 10.114, 25.518], [8.53, 1.364, 25.089], [7.274, 1.364, 23.503], [3.66, 4.744, 19.939], [6.331, 8.077, 19.732], [10.003, 1.367, 23.705], [4.747, 1.357, 23.703], [3.323, 10.142, 21.294], [6.068, 6.705, 21.847], [4.753, 4.86, 23.712], [3.283, 8.356, 25.1], [6.133, 2.931, 21.811], [2.368, 4.369, 16.457], [8.531, 4.864, 25.092], [10.072, 6.562, 20.161], [5.865, 10.11, 23.992], [6.333, 3.46, 17.57], [6.048, 4.74, 20.124], [0.851, 6.615, 21.801], [2.027, 1.368, 23.515], [4.751, 8.358, 23.709], [5.356, 6.63, 18.074], [7.24, 6.615, 25.471], [0.033, 6.924, 18.105], [0.621, 6.614, 24.0], [5.87, 6.61, 23.997], [3.286, 4.857, 25.105], [10.28, 3.116, 20.031], [5.991, 8.514, 16.495], [8.074, 4.719, 16.243], [2.55, 6.27, 17.187], [0.352, 4.578, 16.857], [2.328, 2.352, 16.954], [2.731, 0.312, 15.2], [6.253, 3.481, 14.627], [8.996, 8.461, 20.089], [3.254, 8.69, 16.812], [6.116, 6.15, 15.339], [1.389, 1.896, 19.766], [3.482, 3.22, 21.895], [2.735, 0.6, 16.849], [0.849, 10.222, 21.826], [1.492, 10.17, 17.732], [4.454, 4.694, 16.396], [7.406, 2.16, 18.008], [8.586, 6.558, 21.623], [3.524, 7.06, 14.547], [4.715, 3.367, 20.627], [7.222, 1.099, 16.613], [6.805, 7.738, 18.039], [0.886, 8.582, 19.958], [4.302, 0.532, 17.451], [7.275, 9.829, 16.328], [8.258, 9.518, 15.14], [8.004, 6.63, 17.864], [7.921, 9.243, 17.802], [9.654, 5.828, 16.859], [6.329, 4.519, 15.921], [9.992, 9.872, 20.664], [8.969, 2.673, 18.268], [9.873, 6.632, 15.534]]}, "structure_after_r2SCAN": {"cell_angstrom": [10.5, 10.5, 31.0], "elements": "Si O O Si O O O O O O O O O O Si O O O O Si O Si O Si O O O Si O O Si O Si Si O O O O O Si O O Si Si Si Si Si O O O O O O Si Si O O O Si Si Si Si O O O O O O Si Si O O O O Hf O O Hf Hf O O Hf O O O O O Hf Hf O O Hf Hf O O Hf O O O O O Hf O O O Hf Hf Hf O O Hf O O O Hf O O O O O O O O Hf O Hf Hf Hf Hf O O O O O O O O Hf Hf Hf Hf O O O O O O O O O O O O Tc O O O V O O V O V O O V O O O V Tc V O O", "tags": "100111110011010010000000101011011001100100010100000110010011110011111001221221222221111112221121211121212221121212221122112211212111221212221111111111111111111111111111111111", "positions_angstrom": [[6.309, 5.868, 9.761], [6.033, 1.217, 6.509], [3.886, 8.082, 8.825], [2.656, 4.444, 13.045], [1.26, 1.211, 12.117], [10.372, 6.729, 11.826], [10.228, 0.546, 9.965], [6.794, 4.58, 10.567], [4.447, 2.524, 8.236], [1.002, 2.716, 5.473], [3.228, 2.971, 12.663], [7.388, 2.169, 11.328], [8.086, 0.843, 8.195], [1.498, 7.833, 9.98], [3.244, 1.565, 8.766], [6.092, 9.52, 8.041], [1.235, 4.562, 12.274], [9.304, 9.105, 8.244], [6.905, 5.936, 6.238], [1.547, 9.244, 6.076], [5.449, 5.414, 8.488], [9.769, 4.477, 8.705], [0.288, 3.91, 7.605], [2.596, 6.413, 6.199], [6.445, 10.511, 12.604], [10.462, 9.365, 5.797], [7.912, 10.127, 10.454], [6.982, 0.121, 7.212], [2.402, 4.506, 14.652], [3.679, 5.67, 12.625], [2.14, 1.703, 6.087], [9.108, 4.284, 11.831], [3.598, 7.258, 13.112], [4.805, 9.402, 9.012], [7.857, 9.764, 6.143], [8.818, 3.357, 9.409], [2.197, 7.784, 12.529], [8.753, 5.523, 8.015], [1.642, 5.239, 5.601], [2.822, 1.607, 11.878], [5.622, 3.816, 6.337], [9.032, 7.354, 6.18], [8.516, 5.862, 6.451], [7.692, 0.608, 11.738], [4.952, 2.414, 6.685], [0.004, 0.344, 11.588], [9.152, 8.893, 6.609], [4.192, 6.049, 6.18], [2.104, 0.169, 5.535], [2.278, 7.878, 5.494], [9.487, 4.816, 5.59], [2.921, 1.913, 10.29], [0.255, 9.282, 11.809], [5.515, 5.344, 6.852], [2.284, 7.912, 8.577], [5.187, 9.709, 10.52], [2.138, 6.531, 7.754], [2.01, 1.713, 7.723], [8.929, 10.383, 9.21], [0.962, 7.889, 11.51], [10.458, 5.149, 11.494], [8.035, 3.555, 10.823], [3.814, 0.082, 8.603], [1.738, 9.137, 7.68], [0.173, 5.091, 9.886], [9.162, 0.71, 12.441], [6.515, 7.311, 10.165], [3.803, 0.403, 12.363], [5.027, 9.849, 12.089], [0.465, 4.179, 6.015], [3.65, 2.209, 5.738], [4.726, 8.372, 12.705], [7.404, 10.525, 25.723], [2.156, 3.514, 25.74], [4.991, 6.899, 20.382], [2.156, 10.518, 25.728], [4.599, 7.011, 25.789], [4.432, 7.453, 16.469], [6.028, 3.514, 24.249], [9.843, 3.518, 25.786], [7.403, 3.521, 25.716], [0.783, 10.519, 24.257], [9.845, 7.021, 25.78], [7.072, 1.925, 19.733], [8.854, 3.331, 21.671], [9.129, 5.276, 20.104], [1.043, 3.596, 22.147], [2.54, 8.835, 21.608], [7.783, 5.149, 21.624], [2.156, 7.021, 25.739], [4.599, 3.509, 25.784], [0.785, 3.52, 24.266], [2.358, 5.346, 21.691], [8.937, 10.417, 22.204], [10.168, 5.268, 23.971], [7.575, 8.721, 21.718], [2.192, 8.766, 23.777], [9.653, 1.175, 20.204], [6.452, 10.502, 22.074], [3.398, 8.182, 19.744], [7.44, 8.768, 23.772], [2.042, 8.404, 18.288], [10.167, 8.77, 23.965], [4.424, 2.421, 20.12], [2.195, 5.271, 23.784], [8.698, 8.769, 25.354], [3.448, 1.761, 25.362], [7.7, 1.59, 21.666], [3.595, 7.042, 21.925], [7.442, 5.276, 23.768], [2.595, 1.825, 21.605], [4.599, 10.511, 25.787], [1.082, 5.273, 20.141], [9.845, 10.519, 25.78], [8.695, 1.769, 25.351], [7.439, 1.769, 23.765], [3.823, 5.138, 20.201], [6.513, 8.45, 19.952], [10.167, 1.772, 23.967], [4.912, 1.762, 23.965], [3.477, 10.543, 21.564], [6.223, 7.12, 22.092], [4.917, 5.265, 23.974], [3.448, 8.761, 25.362], [6.289, 3.332, 22.07], [2.533, 4.746, 16.555], [8.695, 5.268, 25.354], [10.227, 6.959, 20.421], [6.029, 10.515, 24.254], [6.518, 3.878, 17.787], [6.209, 5.138, 20.38], [1.018, 7.026, 22.057], [2.192, 1.774, 23.777], [4.916, 8.762, 23.971], [5.487, 7.018, 18.266], [7.405, 7.02, 25.733], [0.196, 7.292, 18.361], [0.786, 7.019, 24.262], [6.034, 7.015, 24.259], [3.451, 5.262, 25.367], [10.448, 3.513, 20.31], [6.13, 8.924, 16.741], [8.267, 5.129, 16.427], [2.723, 6.631, 17.387], [0.531, 5.028, 16.962], [2.504, 2.789, 17.226], [2.816, 0.766, 15.426], [6.484, 3.876, 14.848], [9.148, 8.863, 20.339], [3.375, 9.043, 16.957], [6.288, 6.557, 15.532], [1.549, 2.285, 20.045], [3.652, 3.626, 22.161], [2.884, 1.037, 17.072], [0.998, 10.611, 22.08], [1.693, 10.574, 17.972], [4.62, 5.034, 16.534], [7.598, 2.6, 18.257], [8.75, 6.963, 21.888], [3.632, 7.215, 14.712], [4.88, 3.77, 20.888], [7.447, 1.477, 16.921], [6.964, 8.109, 18.266], [1.038, 8.987, 20.191], [4.468, 0.926, 17.618], [7.432, 10.213, 16.573], [8.349, 9.92, 15.333], [8.148, 6.974, 18.142], [8.135, 9.55, 17.991], [9.806, 6.238, 17.076], [6.51, 4.932, 16.129], [10.15, 10.261, 20.91], [9.168, 3.11, 18.526], [9.965, 7.133, 15.8]]}, "run_times": ["melt and quench of 2 cells with the learned potential PET-MAD, 64 runs (174 atoms): 2,580 to 5,944 s each on 4 vCPUs (AMD EPYC, Intel Xeon).", "r²SCAN relaxation, 127 runs (174 atoms): 127 to 1,290 s each on 16 vCPUs (AMD EPYC, Intel Xeon).", "HSE06 single point, 4 runs (174 atoms): 1,443 to 2,003 s each on 16 vCPUs (Intel Xeon)."]}